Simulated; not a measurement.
{"material": "amorphous SiO₂/largely crystalline HfO₂ with an oxide layer of La", "family": "dipole layers between amorphous silica and largely crystalline hafnia", "design": {"dopant": "La", "codopant": null, "share": 50}, "added_cations_1e14_per_cm2": {"La": 7.26}, "method": "Learned potentials made this structure. NEP89 quenched the two films, and PET-MAD relaxed them, and then, with every mass set to 25 u, melted the middle of the stack at 5000 K, held it at 3200 K for 4.5 ps, cooled it to 1400 K in 9 ps and then to 100 K, and relaxed it. r²SCAN at 500 eV (PAW, Γ point, dipole correction) then relaxed it for up to 12 steps, towards 0.12 eV/Å. Atoms tagged 0 stayed where the potentials put them, and those tagged 2 moved as one body. The undoped stacks' and crystalline oxides' values were calculated beforehand in the DFT code, with the same PAW files. A threshold shift is the vacuum step of a blank, which is the same stack with a layer of HfO₂, less this stack's.", "check_against_measurements": "This method missed its check: for six elements, differences between mean shifts were 0.32 V off, where 0.25 was allowed and predicting no change gives 0.44. That supports a large change's direction, and not its size. The other quantities are unchecked.", "limits": "There is no silicon channel, gate metal or fixed charge, and the layer was put at the interface by hand. The potentials have no explicit long-range electrostatics. PET-MAD's energies favour large dipoles more than r²SCAN's do, so it probably exaggerates differences between layers. The slab's free faces can set its gap. The melt's height is fixed by an assumed volume for each oxide, which the added thickness mostly repeats.", "note": "This is one small glass. Its step scatters from glass to glass by 0.6 to 1.2 V, depending on the layer, so only the mean of many is a prediction. A state's shares are as the DFT code divides it among the atoms, and another division would give other shares.", "zero_of_the_shifts": "The blank only adds HfO₂ to HfO₂, which should shift nothing, yet its vacuum step lies 0.26 ± 0.05 V from that of the stack with no layer, for an unknown cause. So the zero of these shifts is unsure by about that much, and those from the blank were mostly more negative than the measured ones.", "threshold_shift_of_all_cells_V": {"mean": -0.573, "standard_error": 0.06, "cells": 127, "mean_from_the_stack_with_no_layer": -0.309}, "r2SCAN": {"vacuum_step_hafnia_less_silica_eV": -1.789, "slab_gap_eV": 4.233, "highest_filled_state_shares": {"Si": 0.04, "O": 0.94, "Hf": 0.0, "La": 0.01}, "lowest_empty_state_shares": {"Si": 0.01, "O": 0.41, "Hf": 0.52, "La": 0.06}, "threshold_shift_V": -0.006, "largest_force_left_eV_per_angstrom": 0.116, "dopants": {"La": {"effective_coordination_number": 5.13, "oxygen_bond_angstrom": 2.41, "share_of_its_oxygens_on_Si": 0.48, "share_of_its_oxygens_on_Hf": 0.58}}, "Si_O_Si_bridges": 39, "oxygens_on_one_Si": 18, "O_O_bonds": 0}, "structure_from_the_learned_potentials": {"cell_angstrom": [10.5, 10.5, 29.0], "elements": "Si O O Si O O Si O O O O O O O O O O O Si Si O Si O O O O Si Si O O Si O O Si Si O Si O Si Si O O O O Si Si O O O O O O O Si Si O O O Si Si Si O O Si O O O Si O O O Si O O O O Hf O O O O Hf O O O O Hf O O O O O O Hf O Hf O O Hf O O O O Hf Hf Hf Hf Hf O Hf Hf Hf Hf O Hf Hf Hf O Hf O O O O Hf O Hf O O O O O O O O O O Hf O O Hf O Hf O O La O O O O O La La O O La O O O La O La O La La", "tags": "00100110100011011001000010011011101100100111100001101101110010010111010111121121111211222212122221221222112121112122112211122111221212221122211211111111111111111111", "positions_angstrom": [[9.808, 4.388, 5.881], [6.827, 3.411, 7.674], [4.446, 1.234, 15.686], [0.954, 9.727, 6.328], [6.502, 7.398, 5.332], [4.794, 6.759, 9.885], [2.913, 4.446, 9.016], [2.878, 5.903, 8.237], [8.564, 7.758, 9.612], [0.759, 0.532, 5.342], [5.803, 4.938, 5.884], [9.678, 7.114, 7.336], [6.489, 4.515, 9.942], [3.293, 6.696, 12.12], [9.866, 4.404, 7.495], [3.23, 8.508, 8.927], [9.282, 1.497, 11.817], [4.779, 7.23, 7.169], [6.358, 0.833, 6.316], [8.666, 0.222, 10.995], [8.28, 4.0, 5.486], [10.03, 7.358, 5.773], [0.396, 3.266, 5.388], [7.738, 0.859, 7.215], [7.792, 3.611, 11.966], [0.888, 8.255, 5.647], [6.811, 3.658, 6.078], [7.07, 4.961, 11.399], [5.325, 8.09, 12.27], [4.859, 0.7, 7.032], [0.07, 4.339, 8.958], [9.324, 9.458, 11.742], [0.078, 1.531, 17.848], [3.263, 0.778, 7.466], [5.85, 3.386, 8.978], [2.879, 4.619, 10.673], [3.914, 7.117, 8.512], [10.159, 9.804, 7.35], [5.605, 0.883, 10.993], [6.037, 6.415, 6.527], [4.265, 3.652, 8.493], [10.29, 3.509, 12.924], [4.994, 1.517, 12.332], [1.549, 3.658, 8.699], [4.822, 6.765, 11.509], [0.844, 1.93, 6.193], [7.196, 6.24, 7.686], [6.655, 10.052, 5.335], [10.175, 5.834, 5.206], [6.287, 10.269, 16.378], [0.32, 5.793, 9.549], [2.39, 1.992, 6.756], [2.075, 9.443, 11.002], [4.655, 10.226, 16.325], [7.415, 8.677, 5.729], [7.06, 0.136, 11.255], [9.773, 3.492, 10.144], [3.017, 0.707, 9.063], [9.21, 0.554, 7.862], [8.287, 7.394, 8.104], [9.335, 3.144, 11.68], [6.299, 2.237, 5.471], [8.869, 8.301, 5.085], [3.194, 9.816, 9.912], [10.222, 1.77, 7.393], [2.601, 4.427, 13.356], [5.842, 1.954, 9.772], [9.924, 2.642, 16.73], [7.6, 8.695, 7.372], [9.055, 0.413, 9.451], [2.43, 9.941, 6.996], [2.347, 5.354, 12.028], [8.296, 10.177, 18.143], [0.887, 8.736, 14.09], [7.833, 5.971, 18.233], [6.325, 9.026, 23.904], [8.12, 1.021, 19.704], [2.563, 0.677, 20.132], [2.826, 9.029, 23.906], [9.483, 2.719, 20.077], [9.607, 5.471, 20.245], [0.485, 7.742, 15.758], [1.719, 3.483, 18.892], [4.571, 6.623, 21.901], [8.745, 1.882, 15.886], [7.028, 7.454, 15.422], [4.569, 2.626, 23.478], [9.823, 6.587, 23.862], [1.073, 9.348, 22.092], [2.823, 3.774, 23.915], [6.646, 5.252, 20.278], [6.32, 1.333, 23.848], [0.527, 3.205, 15.627], [2.823, 10.463, 22.372], [1.065, 1.378, 21.893], [6.325, 10.464, 22.376], [4.569, 1.373, 21.892], [4.208, 10.287, 17.889], [9.824, 10.468, 22.378], [9.825, 9.031, 23.91], [9.174, 7.673, 16.809], [4.574, 9.346, 22.086], [8.073, 1.377, 21.896], [4.575, 7.88, 23.482], [0.852, 1.963, 19.807], [4.45, 0.777, 19.558], [1.07, 2.626, 23.482], [8.105, 5.925, 16.249], [6.318, 3.774, 23.905], [7.952, 7.142, 19.895], [8.269, 4.223, 19.354], [0.669, 4.782, 14.297], [8.076, 7.88, 23.483], [6.238, 8.026, 19.747], [6.321, 5.214, 22.381], [2.822, 5.215, 22.388], [4.504, 7.006, 19.834], [4.642, 2.568, 18.812], [1.074, 7.882, 23.487], [9.821, 1.335, 23.853], [8.081, 6.172, 11.679], [2.972, 8.105, 19.893], [8.243, 9.75, 14.281], [9.823, 5.217, 22.389], [8.076, 6.626, 21.9], [7.979, 9.254, 16.152], [10.049, 0.207, 20.103], [1.801, 6.213, 15.408], [8.074, 4.1, 22.095], [8.077, 9.348, 22.09], [3.117, 5.346, 20.19], [2.823, 6.587, 23.859], [6.322, 0.275, 20.259], [2.819, 1.332, 23.843], [1.072, 4.101, 22.1], [6.326, 6.584, 23.853], [10.254, 9.658, 18.234], [2.051, 0.779, 13.649], [4.568, 4.097, 22.09], [8.071, 2.628, 23.482], [9.82, 3.777, 23.915], [3.521, 4.135, 18.445], [10.084, 9.852, 16.175], [1.069, 6.628, 21.905], [4.414, 6.055, 15.762], [4.646, 10.113, 10.594], [6.56, 4.691, 15.836], [4.294, 6.081, 18.009], [9.653, 8.158, 19.51], [1.167, 8.291, 17.593], [10.251, 0.516, 14.097], [1.15, 6.759, 19.493], [9.209, 3.986, 17.41], [7.283, 2.504, 18.698], [2.991, 9.203, 13.242], [4.039, 9.02, 15.441], [9.7, 6.005, 14.929], [3.807, 4.02, 16.443], [7.531, 8.128, 12.832], [0.874, 5.92, 12.36], [3.562, 2.337, 13.905], [5.643, 5.468, 12.126], [0.088, 7.645, 10.631], [6.43, 2.457, 16.514]]}, "structure_after_r2SCAN": {"cell_angstrom": [10.5, 10.5, 29.0], "elements": "Si O O Si O O Si O O O O O O O O O O O Si Si O Si O O O O Si Si O O Si O O Si Si O Si O Si Si O O O O Si Si O O O O O O O Si Si O O O Si Si Si O O Si O O O Si O O O Si O O O O Hf O O O O Hf O O O O Hf O O O O O O Hf O Hf O O Hf O O O O Hf Hf Hf Hf Hf O Hf Hf Hf Hf O Hf Hf Hf O Hf O O O O Hf O Hf O O O O O O O O O O Hf O O Hf O Hf O O La O O O O O La La O O La O O O La O La O La La", "tags": "00100110100011011001000010011011101100100111100001101101110010010111010111121121111211222212122221221222112121112122112211122111221212221122211211111111111111111111", "positions_angstrom": [[9.808, 4.388, 5.881], [6.827, 3.411, 7.674], [4.578, 0.878, 15.393], [0.954, 9.727, 6.328], [6.502, 7.398, 5.332], [4.85, 6.734, 9.828], [2.913, 4.434, 8.973], [2.878, 5.903, 8.237], [8.574, 7.767, 9.614], [0.759, 0.532, 5.342], [5.803, 4.938, 5.884], [9.678, 7.114, 7.336], [6.479, 4.473, 9.95], [3.337, 6.726, 12.028], [9.866, 4.404, 7.495], [3.285, 8.529, 8.936], [9.228, 1.496, 11.759], [4.779, 7.23, 7.169], [6.358, 0.833, 6.316], [8.639, 0.219, 10.948], [8.28, 4.0, 5.486], [10.03, 7.358, 5.773], [0.396, 3.266, 5.388], [7.738, 0.859, 7.215], [7.787, 3.579, 11.991], [0.888, 8.255, 5.647], [6.811, 3.658, 6.078], [7.09, 4.92, 11.385], [5.374, 8.091, 12.168], [4.859, 0.7, 7.032], [0.073, 4.342, 8.947], [9.384, 9.484, 11.657], [0.345, 1.384, 17.498], [3.263, 0.778, 7.466], [5.84, 3.361, 8.97], [2.97, 4.61, 10.604], [3.914, 7.117, 8.512], [10.159, 9.804, 7.35], [5.608, 0.909, 11.026], [6.037, 6.415, 6.527], [4.265, 3.652, 8.493], [10.351, 3.461, 12.813], [5.12, 1.585, 12.384], [1.545, 3.639, 8.696], [4.869, 6.758, 11.441], [0.844, 1.93, 6.193], [7.196, 6.24, 7.686], [6.655, 10.052, 5.335], [10.175, 5.834, 5.206], [6.499, 10.12, 16.214], [0.37, 5.796, 9.508], [2.39, 1.992, 6.756], [2.015, 9.435, 10.937], [4.878, 9.941, 16.11], [7.415, 8.677, 5.729], [7.038, 0.071, 11.193], [9.73, 3.504, 10.099], [3.018, 0.726, 9.058], [9.21, 0.554, 7.862], [8.287, 7.394, 8.104], [9.325, 3.134, 11.632], [6.299, 2.237, 5.471], [8.869, 8.301, 5.085], [3.166, 9.841, 9.904], [10.222, 1.77, 7.393], [2.756, 4.439, 13.224], [5.824, 1.924, 9.756], [10.218, 2.517, 16.405], [7.6, 8.695, 7.372], [9.041, 0.429, 9.429], [2.43, 9.941, 6.996], [2.438, 5.356, 11.923], [8.566, 10.025, 17.843], [1.085, 8.607, 13.763], [8.058, 5.804, 17.864], [6.61, 8.907, 23.492], [8.4, 0.915, 19.321], [2.836, 0.57, 19.735], [3.112, 8.91, 23.494], [9.765, 2.604, 19.694], [9.871, 5.35, 19.836], [0.662, 7.641, 15.443], [1.99, 3.355, 18.456], [4.857, 6.505, 21.489], [9.031, 1.779, 15.554], [7.184, 7.332, 15.163], [4.855, 2.507, 23.066], [10.108, 6.468, 23.451], [1.359, 9.229, 21.68], [3.108, 3.655, 23.503], [6.892, 5.116, 19.888], [6.606, 1.214, 23.436], [0.873, 3.042, 15.35], [3.109, 10.344, 21.96], [1.351, 1.259, 21.481], [6.611, 10.345, 21.964], [4.854, 1.254, 21.48], [4.399, 9.99, 17.652], [10.11, 10.349, 21.966], [10.11, 8.912, 23.498], [9.385, 7.534, 16.56], [4.86, 9.227, 21.675], [8.359, 1.258, 21.484], [4.86, 7.761, 23.07], [1.133, 1.857, 19.424], [4.725, 0.653, 19.183], [1.356, 2.507, 23.071], [8.285, 5.8, 15.901], [6.603, 3.656, 23.493], [8.276, 7.015, 19.484], [8.528, 4.084, 18.963], [0.828, 4.699, 14.122], [8.361, 7.761, 23.071], [6.547, 7.875, 19.332], [6.607, 5.095, 21.97], [3.107, 5.096, 21.976], [4.834, 6.813, 19.413], [4.915, 2.382, 18.297], [1.359, 7.763, 23.076], [10.107, 1.216, 23.441], [8.147, 6.093, 11.612], [3.293, 7.894, 19.489], [8.313, 9.681, 14.088], [10.109, 5.098, 21.977], [8.362, 6.507, 21.488], [8.175, 9.102, 15.93], [10.331, 0.1, 19.743], [1.977, 6.102, 15.247], [8.359, 3.981, 21.683], [8.363, 9.23, 21.678], [3.433, 5.16, 19.768], [3.109, 6.468, 23.447], [6.602, 0.179, 19.86], [3.105, 1.214, 23.431], [1.358, 3.982, 21.688], [6.612, 6.465, 23.441], [10.538, 9.528, 17.908], [2.153, 0.728, 13.499], [4.854, 3.978, 21.678], [8.357, 2.509, 23.07], [10.106, 3.658, 23.503], [3.793, 3.965, 17.989], [10.276, 9.693, 15.86], [1.355, 6.51, 21.493], [4.638, 6.018, 15.333], [4.543, 10.179, 10.722], [6.811, 4.515, 15.474], [4.584, 5.895, 17.581], [9.984, 8.032, 19.197], [1.426, 8.189, 17.245], [10.387, 0.38, 13.793], [1.463, 6.594, 19.069], [9.535, 3.874, 17.065], [7.57, 2.374, 18.272], [3.219, 9.274, 13.102], [4.34, 8.667, 15.252], [9.883, 5.962, 14.634], [4.028, 3.836, 15.986], [7.594, 8.095, 12.623], [0.951, 5.853, 12.235], [3.568, 2.346, 13.978], [5.683, 5.49, 12.118], [0.161, 7.636, 10.627], [6.687, 2.26, 16.08]]}, "run_times": ["melt and quench of 2 cells with the learned potential PET-MAD, 64 runs (164 atoms): 2,375 to 5,383 s each on 4 vCPUs (AMD EPYC, Intel Xeon).", "r²SCAN relaxation, 128 runs (164 atoms): 133 to 978 s each on 16 vCPUs (AMD EPYC, Intel Xeon).", "HSE06 single point, 4 runs (164 atoms): 462 to 799 s each on 16 vCPUs (AMD EPYC, Intel Xeon)."]}